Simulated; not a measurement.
{"formula": "Sc6NiTe2", "space_group": "P-62m", "property": "phonon spectrum", "method": {"name": "harmonic phonons by finite displacements in r²SCAN", "program": "The DFT code for the forces and phonopy 4.13 for the interpolation, with our own scripts for the force constants and sums", "known_error": "In our tests on crystals that r²SCAN makes magnetic metals, the highest optical frequency at Γ, without any longitudinal shift, was typically 4% from the measured one and at worst 19% (12 crystals), but it gave a stable ferromagnet (hcp Co) a large imaginary mode in two programs."}, "notes": ["The force constants are from frozen waves at 6 distinct wavevectors, on a superlattice that is at least 14 Å across.", "The electrons are smeared by 0.15 eV, which weakens any anomaly that comes from the Fermi surface.", "The sums over the modes are given whether or not the crystal survives to each temperature, and leave out anharmonicity, thermal expansion, the electrons' part and the spins' part.", "The k-points can move a metal's low modes far: in our tests a denser mesh raised one by half in one metal, and made a large imaginary one real in another.", "The spectrum is that of this magnetic state, and weak moments that the real metal lacks could hide an instability.", "An instability that the Fermi surface causes between the calculated wavevectors could be missed, as could a weak one to a uniform strain.", "The Debye temperature is that of a Debye spectrum with the same mean frequency, and can lie far from the usual one, which rests on the sound waves.", "The dispersion's lines are in the reciprocal axes of the conventional cell, and run from Γ up to the wave that doubles the primitive cell. A point with * is interpolated, which is least sure for the lowest branches, and can make a real mode imaginary.", "The values leave out spin–orbit coupling."], "caution": "The crystal's structure or ground state is in some doubt; see the notes after the results.", "values": {"has_imaginary_modes": false, "highest_frequency_cm-1": 257, "optical_frequencies_at_gamma_cm-1": [68, 68, 100, 100, 101, 114, 141, 141, 150, 150, 155, 164, 182, 182, 190, 191, 191, 197, 197, 208, 210, 228, 228, 243], "frequencies_at_zone_boundary_cm-1": {"M": [36, 49, 73, 81, 81, 83, 95, 104, 105, 131, 142, 143, 144, 157, 159, 166, 178, 188, 190, 193, 204, 206, 206, 221, 224, 226, 244], "L": [69, 71, 96, 97, 100, 106, 113, 118, 124, 127, 148, 149, 155, 156, 172, 174, 180, 189, 198, 200, 202, 205, 212, 214, 221, 226, 255], "A": [74, 74, 96, 96, 103, 107, 111, 111, 119, 141, 147, 147, 163, 163, 173, 173, 184, 184, 186, 194, 194, 195, 214, 216, 231, 231, 257]}, "dispersion_cm-1": {"(ζ, 0, 0)": {"ζ = 0": [0, 0, 0, 68, 68, 100, 100, 101, 114, 141, 141, 150, 150, 155, 164, 182, 182, 190, 191, 191, 197, 197, 208, 210, 228, 228, 243], "ζ = 1/4*": [26, 41, 51, 66, 74, 97, 97, 98, 110, 139, 140, 146, 147, 159, 161, 174, 180, 189, 190, 192, 200, 201, 209, 215, 226, 227, 244], "ζ = 1/2": [36, 49, 73, 81, 81, 83, 95, 104, 105, 131, 142, 143, 144, 157, 159, 166, 178, 188, 190, 193, 204, 206, 206, 221, 224, 226, 244]}, "(ζ, ζ, 0)": {"ζ = 0": [0, 0, 0, 68, 68, 100, 100, 101, 114, 141, 141, 150, 150, 155, 164, 182, 182, 190, 191, 191, 197, 197, 208, 210, 228, 228, 243], "ζ = 1/3*": [43, 43, 77, 82, 82, 93, 93, 96, 110, 135, 135, 143, 143, 158, 162, 168, 168, 190, 190, 191, 204, 204, 207, 222, 222, 226, 244], "ζ = 1/2": [36, 49, 73, 81, 81, 83, 95, 104, 105, 131, 142, 143, 144, 157, 159, 166, 178, 188, 190, 193, 204, 206, 206, 221, 224, 226, 244]}, "(0, 0, ζ)": {"ζ = 0": [0, 0, 0, 68, 68, 100, 100, 101, 114, 141, 141, 150, 150, 155, 164, 182, 182, 190, 191, 191, 197, 197, 208, 210, 228, 228, 243], "ζ = 1/4": [61, 61, 73, 73, 92, 106, 106, 106, 113, 134, 134, 163, 164, 164, 170, 176, 176, 183, 192, 192, 198, 198, 205, 212, 232, 232, 255], "ζ = 1/2": [74, 74, 96, 96, 103, 107, 111, 111, 119, 141, 147, 147, 163, 163, 173, 173, 184, 184, 186, 194, 194, 195, 214, 216, 231, 231, 257]}}, "density_of_states": {"bin_width_cm-1": 20, "percent_of_modes": [0, 1, 4, 7, 9, 11, 5, 12, 13, 16, 11, 8, 4]}, "mean_frequency_cm-1": 154, "mean_frequency_by_element_cm-1": {"Sc": 174, "Ni": 111, "Te": 114}, "debye_temperature_of_the_mean_frequency_K": 295, "widest_gap_cm-1": 11, "branch_groups": [{"branches": 26, "range_cm-1": [0, 232], "kinetic_energy_percent": {"Sc": 66, "Te": 23, "Ni": 11}}, {"branches": 1, "range_cm-1": [243, 257], "kinetic_energy_percent": {"Sc": 91}}], "zero_point_energy_meV_per_atom": 28.6, "vibrational_free_energy_meV_per_atom": {"50 K": 28, "100 K": 24, "200 K": 4, "298 K": -27, "600 K": -166, "1000 K": -410}, "vibrational_entropy_J_per_K_mol_atoms": {"50 K": 3.6, "100 K": 12.0, "200 K": 25.8, "298 K": 35.0, "600 K": 52.0, "1000 K": 64.6}, "isochoric_heat_capacity_J_per_K_mol_atoms": {"50 K": 7.5, "100 K": 16.7, "200 K": 22.3, "298 K": 23.7, "600 K": 24.6, "1000 K": 24.8}, "isochoric_specific_heat_at_298_K_J_per_g_K": 0.366, "mean_on_site_force_constant_N_per_m": {"Sc": 87, "Ni": 54, "Te": 109}, "rms_displacement_along_one_axis_at_298_K_Å": {"Sc": 0.097, "Ni": 0.148, "Te": 0.082}, "rms_displacement_along_one_axis_at_0_K_Å": {"Sc": 0.05, "Ni": 0.058, "Te": 0.036}, "rms_displacement_by_axis_at_298_K_Å": {"Sc": {"c": 0.105, "perpendicular to c": 0.092}, "Ni": {"c": 0.089, "perpendicular to c": 0.17}, "Te": {"c": 0.077, "perpendicular to c": 0.084}}}, "structure": {"cell": {"a": 7.75, "c": 3.747}, "sites": [["Sc", "3f", 0.3918, 0, 0], ["Sc", "3g", 0.7632, 0, 0.5], ["Ni", "1a", 0, 0, 0], ["Te", "2d", "1/3", "2/3", 0.5]], "relaxed_in": "r²SCAN", "starting_structure": "a calculated one from the Materials Project"}, "ground_state": {"method": "r²SCAN", "program": "dft", "energy_above_hull_meV_per_atom": 0, "magnetic_order": "ferromagnetic", "kind_of_order_is_decided_in_this_method": false}, "notes_on_the_results": {"notes": ["The zone's boundary is listed only where a wave doubles the cell. The softest mode there has 48% of its kinetic energy on Ni, 34% on Sc and 18% on Te, and moves the atoms mostly perpendicular to c. Ni moves furthest.", "The forces are those of its calculated ferromagnetic order at 0 K.", "The remaining notes are on the crystal's structure and ground state.", "The magnetic order is undecided, since the lowest states are too close to rank with confidence. DFT often gives a metal weak moments that the real one lacks, so this one's may not be real."]}, "run_times": {"this_property": ["r²SCAN single point, 29 runs (spin-polarised): from 46 s (9 atoms, 768 k-points) to 11 min (18 atoms, 384 k-points) on 16 vCPUs, summing to 3.4 h.", "r²SCAN single point, 11 runs (36 atoms, 192 k-points, spin-polarised): 7.6 to 15 min each on 32 vCPUs (AMD EPYC), summing to 2.0 h.", "phonopy, phonon spectrum and thermal properties from given force constants (9 atoms): 2 s on 4 vCPUs (Intel Xeon).", "phonopy, phonon density of states from given force constants (9 atoms): 1 s on 4 vCPUs (Intel Xeon).", "phonopy, phonon dispersion from given force constants (9 atoms): 1 s on 4 vCPUs (Intel Xeon).", "Together these used 118 vCPU-hours."]}}